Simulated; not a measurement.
{"formula": "AsSeS", "space_group": "P2_1", "property": "orbital make-up of the electronic states", "method": {"name": "r²SCAN+rVV10, with Löwdin's projections of the states", "program": "our DFT code", "known_error": "In our tests on 61 crystals, our DFT code and VASP agreed within 0.05 eV on a centre and 1 point on a share nine times in ten, but another choice of orbitals often changes a share by 10 to 60% of itself, and typically moves a centre by 0.1 eV, or by 0.3 for an early metal's d and 0.7 for a metal's p."}, "notes": ["Our DFT code projects the states on free atoms' orbitals, made orthogonal by Löwdin's method, and our own script averages over energy, so counts and shares are approximate.", "A shell's centre is the mean energy of the middle 80% of its filled states, over all its element's atoms, and its marks are the means around their 10% and 90% points. Its count includes its share of the bonds, so a formally empty shell has one too.", "Energies are from the valence-band top, and states are counted down to −17 eV. A shell may have gaps between its marks, so its centre is a mean and needn't be a level. Weight in a distant band can pull a mark far out, and the centre too.", "The shares of the highest filled and the lowest empty state are means over any states that are degenerate with them. Those within 0.3 eV can differ, since a flatter band nearby can outweigh that state.", "The rest of the states lies in shells that aren't named, such as most elements' outer s, or in no orbital, as between the atoms.", "These states are calculated without spin–orbit coupling, which would split Se 4p.", "The remaining notes are on the crystal's structure and ground state.", "The gap in r²SCAN+rVV10 is typically 20 to 30% too narrow, by our tests."], "caution": "The crystal's structure or ground state is in some doubt; see the notes after the results.", "structure": {"cell": {"a": 6.556, "b": 7.584, "c": 6.626, "beta": 103.28}, "sites": [["As", "2a", 0.2211, 0, 0.3052], ["As", "2a", 0.2375, 0.5078, 0.1132], ["Se", "2a", 0.1043, 0.4035, 0.6061], ["Se", "2a", 0.3041, 0.6287, 0.7955], ["S", "2a", 0.1144, 0.0592, 0.9633], ["S", "2a", 0.3796, 0.7331, 0.324]], "relaxed_in": "r²SCAN+rVV10", "starting_structure": "a calculated one from the Alexandria database"}, "values": {"filled_shells": {"As 4s": {"electrons_per_atom": 1.8, "centre_eV": -10.74, "lower_mark_eV": -15.5, "upper_mark_eV": -3.1}, "As 4p": {"electrons_per_atom": 2.8, "centre_eV": null, "lower_mark_eV": null, "upper_mark_eV": -1.5}, "Se 4p": {"electrons_per_atom": 4.1, "centre_eV": -3.07, "lower_mark_eV": -7.0, "upper_mark_eV": -0.6}, "S 3p": {"electrons_per_atom": 4.4, "centre_eV": -3.18, "lower_mark_eV": -7.4, "upper_mark_eV": -1.0}}, "shares_within_0.3_eV_of_the_valence_band_top_percent": {"Se 4p": 61, "S 3p": 21, "As 4p": 12, "As 4s": 3, "the rest": 2}, "shares_within_0.3_eV_of_the_conduction_band_bottom_percent": {"As 4p": 35, "Se 4p": 30, "S 3p": 18, "As 4s": 4, "the rest": 13}, "shares_of_the_highest_filled_state_percent": {"Se 4p": 57, "S 3p": 25, "As 4p": 13, "As 4s": 4, "the rest": 2}, "shares_of_the_lowest_empty_state_percent": {"As 4p": 42, "S 3p": 29, "As 4s": 8, "Se 4p": 5, "the rest": 16}}, "ground_state": {"method": "r²SCAN+rVV10", "program": "our DFT code", "energy_above_hull_meV_per_atom": 82, "magnetic_order": "none"}, "notes_on_the_results": {"notes": ["Part of As 4p lies far down, among the s bands, which pull its lower mark down to −12.2 eV, and can pull its centre too, which comes out at −4.57 eV, so neither is given as a value.", "The remaining notes are on the crystal's structure and ground state.", "The crystal's relaxation moved far from the starting structure."]}, "run_times": {"this_property": ["Our DFT code, r²SCAN+rVV10 single point with density of states (12 atoms, 4×4×4 k-mesh, 648-point k-mesh for the density of states): 53 s on 16 vCPUs (AMD EPYC)."]}}